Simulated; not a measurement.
{"formula": "KAg2(CO3)2", "space_group": "P-1", "property": "relaxed structure and formation energy", "method": {"name": "r²SCAN", "program": "dft", "known_error": "On oxides and halides in our tests, it missed measured formation enthalpies by 0.07 eV per atom and volumes by 1% on average. Its competing phases and elements may have used any of our builds. Put on one zero, their energies agreed within 0.13 meV per atom in nine of ten, but about one magnetic run in fifty ended in another state."}, "notes": ["A learned potential took the relaxation's first steps, and DFT finished it. No distortion of lower symmetry was looked for, except any that an order of spins or orbitals brings, so the crystal may be unstable against one.", "The hull is built from a list of measured and predicted phases of these elements, in the same method. Most of those were relaxed by a learned potential and then loosely by DFT, which in a few left the potential's cell as it was.", "In our tests the cohesive energies of 22 transition metals missed by 0.4 eV per atom on average, and a compound carries its elements' errors in proportion.", "The states at the Fermi level are averaged over about 0.1 eV.", "A label such as O1 counts that element's sites, in the structure's order.", "The formation energy is relative to bcc K, fcc Ag, graphite and O₂ molecules.", "Our list of phases has no other structure of this formula, so none was compared."], "caution": "Some of these results are doubtful; see the notes after them.", "structure": {"cell": {"a": 5.638, "b": 5.823, "c": 5.899, "alpha": 115.08, "beta": 100.12, "gamma": 103.24}, "sites": [["K", "1a", 0, 0, 0], ["Ag", "2i", 0.2981, 0.4314, 0.6861], ["C", "2i", 0.2572, 0.6937, 0.2676], ["O", "2i", 0.0624, 0.7655, 0.2951], ["O", "2i", 0.3044, 0.5207, 0.3384], ["O", "2i", 0.4099, 0.7878, 0.168]], "relaxed_in": "r²SCAN", "before_relaxation": {"source": "a calculated one from the Alexandria database", "space_group": "P-1", "cell": {"a": 5.683, "b": 6.012, "c": 6.129, "alpha": 110.85, "beta": 98.99, "gamma": 106.3}, "sites": [["K", "1a", 0, 0, 0], ["Ag", "2i", 0.2939, 0.4436, 0.6892], ["C", "2i", 0.2647, 0.6766, 0.2532], ["O", "2i", 0.0718, 0.7466, 0.2716], ["O", "2i", 0.3004, 0.5084, 0.3333], ["O", "2i", 0.4276, 0.7678, 0.1543]]}}, "values": {"formation_energy_eV_per_atom": -1.14, "energy_above_hull_meV_per_atom": 56, "cohesive_energy_eV_per_atom": 4.67, "band_gap_eV": 0.0, "states_at_fermi_level_per_eV_per_atom": 0.21, "unenhanced_sommerfeld_coefficient_mJ_per_K2_per_mol_of_atoms": 0.49, "density_g_per_cm3": 3.83, "volume_Å3_per_atom": 14.76, "magnetic_order": "none", "dimensions_of_bonding": 3, "is_polar": false, "nearest_neighbours_Å": {"C–O": 1.27, "Ag–O": 2.14, "K–O": 2.65}, "neighbours": {"K": "6 O (2 at 2.65, 2 at 2.72 and 2 at 3.06 Å)", "Ag": "5 O at 2.14 to 2.56 Å", "C": "3 O (2 at 1.27 and 1 at 1.30 Å)", "O1": "1 C at 1.27 Å, 1 Ag at 2.14 Å (C–O–Ag 132°) and 1 K at 2.65 Å", "O2": "1 C at 1.30 Å, 2 Ag at 2.23 and 2.32 Å and 1 K at 2.72 Å", "O3": "1 C at 1.27 Å, 2 Ag at 2.55 and 2.56 Å and 1 K at 3.06 Å"}, "shortest_distances_of_other_pairs_Å": {"Ag–C": 2.77, "K–C": 3.25, "K–Ag": 3.55, "Ag–Ag": 3.61}, "lowest_mixture_of_other_formulas": [{"formula": "KAgCO3", "space_group": "Ibca", "share_of_atoms": 0.545, "formation_energy_eV_per_atom": -1.424, "structure_is_from": "the Materials Project"}, {"formula": "Ag2CO3", "space_group": "P2_1/m", "share_of_atoms": 0.273, "formation_energy_eV_per_atom": -0.85, "structure_is_from": "the Materials Project"}, {"formula": "CO2", "space_group": "Pa-3", "share_of_atoms": 0.136, "formation_energy_eV_per_atom": -1.365, "structure_is_from": "the Materials Project"}, {"formula": "O2", "space_group": "C2/m", "share_of_atoms": 0.045, "formation_energy_eV_per_atom": -0.028, "structure_is_from": "the Materials Project"}], "energy_above_that_mixture_meV_per_atom": 56}, "notes_on_the_results": {"notes": ["Through its 5 O, Ag shares edges with 2 Ag and 1 C, and corners with 3 C. Through its 3 O, C shares an edge with 1 Ag, and corners with 3 Ag. That count leaves out K.", "No lower state came from starting with parallel or opposed spins. The first, coarse run had moments, which died in the relaxation.", "Its Fermi level lies about 0.3 eV below a gap of about 2.5 eV, with 1 hole between them for every 11 atoms.", "By the formula's charges, there are holes on its Ag or its anions, which r²SCAN may spread too far. So the real crystal may have moments or a gap, as most other salts with such holes do in our calculations."]}, "run_times": {"relaxation_and_ground_state": ["The learned potential PET-MAD, first guess at the structure, which DFT may not use (11 atoms): 9 s on 4 vCPUs (AMD EPYC).", "r²SCAN single point, 4 runs (11 atoms): from 13 s (120 k-points, light settings) to 30 s (4×4×4 k-mesh, spin-polarised) on 4 vCPUs (Intel Xeon), summing to 70 s.", "r²SCAN single point, 14 runs: from 8 s (11 atoms, 120 k-points, spin-polarised, light settings) to 26 s (11 atoms, 640 k-points) on 16 vCPUs (Intel Xeon), summing to 3.5 min.", "r²SCAN relaxation, 2 runs (11 atoms, 294 k-points, spin-polarised, 10 steps): 1.7 to 2.2 min each on 16 vCPUs (Intel Xeon).", "r²SCAN single point with band energies (11 atoms, 294 k-points, bands at 694 k-points): 30 s on 16 vCPUs (Intel Xeon).", "Together these used 2.2 vCPU-hours."]}}